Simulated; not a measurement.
{"material": "amorphous SiO₂/largely crystalline HfO₂ with an oxide layer of 50% Bi and 50% Rb", "family": "dipole layers between amorphous silica and largely crystalline hafnia", "design": {"dopant": "Rb", "codopant": "Bi", "share": 50}, "added_cations_1e14_per_cm2": {"Bi": 3.63, "Rb": 3.63}, "method": "Learned potentials made this structure. NEP89 quenched the two films, and PET-MAD relaxed them, and then, with every mass set to 25 u, melted the middle of the stack at 5000 K, held it at 3200 K for 4.5 ps, cooled it to 1400 K in 9 ps and then to 100 K, and relaxed it. r²SCAN at 500 eV (PAW, Γ point, dipole correction) then relaxed it for up to 12 steps, towards 0.12 eV/Å. Atoms tagged 0 stayed where the potentials put them, and those tagged 2 moved as one body. The undoped stacks' and crystalline oxides' values were calculated beforehand in the DFT code, with the same PAW files. A threshold shift is the vacuum step of a blank, which is the same stack with a layer of HfO₂, less this stack's.", "check_against_measurements": "This method missed its check: for six elements, differences between mean shifts were 0.32 V off, where 0.25 was allowed and predicting no change gives 0.44. That supports a large change's direction, and not its size. The other quantities are unchecked. No measured shift was compared for Bi. No measured shift was compared for Rb.", "limits": "There is no silicon channel, gate metal or fixed charge, and the layer was put at the interface by hand. The potentials have no explicit long-range electrostatics. PET-MAD's energies favour large dipoles more than r²SCAN's do, so it probably exaggerates differences between layers. The slab's free faces can set its gap. The melt's height is fixed by an assumed volume for each oxide, which the added thickness mostly repeats.", "note": "This is one small glass. Its step scatters from glass to glass by 0.6 to 1.2 V, depending on the layer, so only the mean of many is a prediction. A state's shares are as the DFT code divides it among the atoms, and another division would give other shares.", "zero_of_the_shifts": "The blank only adds HfO₂ to HfO₂, which should shift nothing, yet its vacuum step lies 0.26 ± 0.05 V from that of the stack with no layer, for an unknown cause. So the zero of these shifts is unsure by about that much, and those from the blank were mostly more negative than the measured ones.", "threshold_shift_of_all_cells_V": {"mean": -1.422, "standard_error": 0.084, "cells": 125, "mean_from_the_stack_with_no_layer": -1.171}, "r2SCAN": {"vacuum_step_hafnia_less_silica_eV": 0.657, "slab_gap_eV": 2.914, "highest_filled_state_shares": {"Si": 0.03, "O": 0.9, "Hf": 0.01, "Bi": 0.05, "Rb": 0.0}, "lowest_empty_state_shares": {"Si": 0.04, "O": 0.44, "Hf": 0.0, "Bi": 0.52, "Rb": 0.01}, "threshold_shift_V": -2.13, "largest_force_left_eV_per_angstrom": 0.488, "dopants": {"Bi": {"effective_coordination_number": 3.63, "oxygen_bond_angstrom": 2.157, "share_of_its_oxygens_on_Si": 0.57, "share_of_its_oxygens_on_Hf": 0.43}, "Rb": {"effective_coordination_number": 6.64, "oxygen_bond_angstrom": 2.978, "share_of_its_oxygens_on_Si": 0.61, "share_of_its_oxygens_on_Hf": 0.43}}, "Si_O_Si_bridges": 43, "oxygens_on_one_Si": 10, "O_O_bonds": 0}, "structure_from_the_learned_potentials": {"cell_angstrom": [10.5, 10.5, 29.0], "elements": "Si Si O O O O O Si O O Si O O O Si O O O Si O O Si Si O O O O Si O O O O Si O Si O Si O Si O O O O O Si O Si Si Si O O Si Si O O O O O O Si O O O O O Si O Si Si O Si O O O O Hf O Hf Hf Hf O O O O O O Hf Hf Hf O O O Hf Hf Hf O O O O O Hf O O O O Hf Hf O O Hf O Hf O O O Hf Hf O O O Hf Hf O O Hf O Hf Hf O Hf O Hf O O O O O O O O O O O O O O Bi Bi O Bi O Rb Bi Rb Rb O O O Rb O", "tags": "0001110101000000110010010001101100011110110111111000000001011011000101102221221221121121121221121121222211112222121212121211112221221111111122221111111111111111", "positions_angstrom": [[7.484, 8.54, 6.005], [7.099, 0.85, 5.994], [1.597, 6.34, 5.663], [9.919, 4.584, 9.516], [4.707, 5.482, 12.61], [7.03, 6.343, 11.755], [4.735, 9.194, 8.672], [2.214, 10.355, 10.951], [6.748, 2.186, 5.128], [9.951, 2.673, 11.251], [2.865, 2.581, 6.13], [6.34, 3.605, 7.238], [8.898, 7.745, 6.052], [1.711, 3.65, 5.694], [1.023, 4.974, 6.305], [5.766, 0.5, 6.894], [1.137, 8.198, 12.365], [8.099, 7.613, 13.769], [5.43, 6.338, 5.769], [4.28, 2.982, 5.49], [6.604, 3.662, 12.201], [6.027, 9.98, 8.144], [9.657, 0.68, 7.824], [1.176, 6.359, 10.338], [5.428, 6.012, 7.384], [2.886, 7.628, 7.62], [1.308, 4.886, 7.907], [0.771, 6.69, 11.94], [9.646, 6.535, 11.964], [9.919, 5.189, 6.113], [6.792, 10.448, 9.514], [1.198, 9.688, 14.638], [6.574, 5.019, 8.021], [10.076, 2.051, 8.618], [5.82, 3.424, 5.697], [1.624, 3.159, 9.882], [8.23, 9.946, 10.187], [1.448, 5.678, 12.998], [2.054, 9.071, 13.481], [6.456, 7.503, 5.339], [8.542, 0.561, 11.297], [6.932, 5.286, 14.147], [7.07, 8.876, 7.553], [2.832, 10.106, 12.42], [6.26, 5.197, 12.641], [6.49, 4.759, 9.576], [7.339, 6.676, 14.968], [8.244, 7.33, 12.139], [9.934, 1.166, 11.94], [3.097, 2.569, 7.73], [2.08, 8.963, 5.534], [1.762, 10.338, 6.364], [2.645, 7.499, 6.015], [8.332, 1.097, 7.014], [2.472, 10.2, 7.808], [7.482, 9.965, 5.194], [10.321, 6.966, 8.064], [2.484, 8.979, 10.023], [4.007, 6.961, 5.326], [0.447, 5.757, 9.017], [8.18, 8.545, 11.024], [2.395, 1.121, 5.61], [9.308, 10.036, 8.95], [4.246, 3.27, 9.998], [0.201, 0.15, 6.694], [9.241, 6.435, 6.942], [7.943, 5.784, 7.634], [0.013, 3.086, 9.797], [3.154, 8.936, 8.542], [0.67, 0.355, 11.181], [2.996, 2.466, 9.377], [5.884, 4.93, 5.041], [5.688, 4.204, 21.942], [5.691, 7.705, 21.936], [8.216, 0.711, 22.136], [0.286, 7.692, 19.8], [8.213, 7.709, 22.133], [4.432, 0.704, 23.52], [5.528, 0.769, 19.832], [9.682, 4.207, 23.531], [2.962, 7.701, 22.127], [9.45, 7.746, 18.231], [4.137, 0.802, 18.25], [0.441, 0.717, 21.938], [1.562, 4.039, 18.338], [1.571, 5.891, 20.203], [4.433, 4.202, 23.525], [8.166, 2.494, 18.395], [2.928, 9.558, 18.701], [5.722, 2.456, 23.899], [9.342, 4.256, 18.196], [0.438, 4.205, 21.948], [9.682, 7.708, 23.52], [8.183, 5.986, 18.435], [0.151, 4.213, 19.801], [3.282, 2.45, 23.954], [1.603, 9.489, 20.302], [9.574, 2.393, 19.901], [0.474, 9.459, 23.882], [7.73, 9.526, 16.427], [1.85, 9.455, 22.415], [0.44, 7.703, 21.938], [2.966, 0.708, 22.129], [3.283, 9.452, 23.94], [9.558, 5.983, 20.0], [0.212, 0.672, 19.796], [5.51, 4.242, 19.751], [6.84, 4.201, 18.225], [8.532, 5.963, 23.953], [9.685, 0.709, 23.523], [5.693, 0.715, 21.94], [1.846, 2.455, 22.428], [4.505, 8.475, 17.807], [5.722, 9.456, 23.887], [4.331, 2.486, 20.19], [7.098, 5.957, 22.425], [2.897, 2.422, 18.792], [8.214, 4.208, 22.145], [6.91, 0.734, 18.382], [3.284, 5.958, 23.951], [5.521, 7.767, 19.763], [7.101, 9.459, 22.424], [1.579, 2.424, 20.334], [9.597, 9.461, 20.071], [8.152, 9.428, 18.589], [6.851, 2.523, 20.223], [4.431, 7.702, 23.515], [1.846, 5.952, 22.427], [8.535, 9.458, 23.951], [2.742, 5.733, 18.332], [0.472, 5.959, 23.899], [7.098, 2.459, 22.43], [4.081, 4.019, 18.184], [8.321, 2.246, 16.311], [6.861, 9.47, 20.26], [4.355, 6.117, 19.569], [6.835, 5.94, 20.224], [5.902, 7.341, 15.333], [9.464, 0.555, 18.073], [1.846, 7.769, 18.413], [8.534, 2.457, 23.959], [5.722, 5.956, 23.892], [0.474, 2.454, 23.902], [2.962, 4.204, 22.142], [3.021, 0.988, 10.081], [6.925, 7.71, 18.343], [5.57, 9.222, 16.131], [9.336, 0.5, 15.755], [3.224, 8.053, 14.037], [6.271, 2.83, 10.348], [9.806, 1.313, 13.501], [0.265, 7.445, 15.888], [3.259, 5.991, 14.305], [9.568, 4.007, 14.125], [4.026, 6.194, 10.133], [8.206, 6.216, 16.226], [1.666, 0.708, 18.352], [4.313, 9.474, 20.144], [5.686, 3.357, 15.878], [2.63, 5.995, 16.413]]}, "structure_after_r2SCAN": {"cell_angstrom": [10.5, 10.5, 29.0], "elements": "Si Si O O O O O Si O O Si O O O Si O O O Si O O Si Si O O O O Si O O O O Si O Si O Si O Si O O O O O Si O Si Si Si O O Si Si O O O O O O Si O O O O O Si O Si Si O Si O O O O Hf O Hf Hf Hf O O O O O O Hf Hf Hf O O O Hf Hf Hf O O O O O Hf O O O O Hf Hf O O Hf O Hf O O O Hf Hf O O O Hf Hf O O Hf O Hf Hf O Hf O Hf O O O O O O O O O O O O O O Bi Bi O Bi O Rb Bi Rb Rb O O O Rb O", "tags": "0001110101000000110010010001101100011110110111111000000001011011000101102221221221121121121221121121222211112222121212121211112221221111111122221111111111111111", "positions_angstrom": [[7.484, 8.54, 6.005], [7.099, 0.85, 5.994], [1.597, 6.34, 5.663], [9.957, 4.624, 9.532], [4.963, 5.392, 12.344], [7.402, 5.984, 11.506], [4.735, 9.194, 8.672], [2.294, 10.382, 10.919], [6.748, 2.186, 5.128], [9.873, 2.641, 11.164], [2.865, 2.581, 6.13], [6.34, 3.605, 7.238], [8.898, 7.745, 6.052], [1.711, 3.65, 5.694], [1.023, 4.974, 6.305], [5.766, 0.5, 6.894], [1.357, 8.279, 12.457], [7.897, 7.581, 13.488], [5.43, 6.338, 5.769], [4.28, 2.982, 5.49], [6.652, 3.39, 12.036], [6.027, 9.98, 8.144], [9.657, 0.68, 7.824], [1.235, 6.474, 10.271], [5.428, 6.012, 7.384], [2.886, 7.628, 7.62], [1.308, 4.886, 7.907], [0.982, 6.799, 11.913], [9.863, 6.702, 12.027], [9.919, 5.189, 6.113], [6.824, 10.422, 9.504], [1.961, 9.666, 14.793], [6.574, 5.019, 8.021], [10.076, 2.051, 8.618], [5.82, 3.424, 5.697], [1.618, 3.147, 9.882], [8.264, 9.872, 10.149], [1.78, 5.728, 12.774], [2.489, 9.067, 13.453], [6.456, 7.503, 5.339], [8.637, 0.397, 11.319], [7.104, 5.054, 13.899], [7.07, 8.876, 7.553], [3.031, 10.187, 12.332], [6.467, 4.969, 12.393], [6.462, 4.705, 9.547], [7.276, 6.513, 14.636], [8.33, 7.207, 11.948], [9.999, 1.159, 11.861], [3.097, 2.569, 7.73], [2.08, 8.963, 5.534], [1.762, 10.338, 6.364], [2.645, 7.499, 6.015], [8.332, 1.097, 7.014], [2.472, 10.2, 7.808], [7.482, 9.965, 5.194], [10.321, 6.966, 8.064], [2.504, 8.984, 10.018], [4.007, 6.961, 5.326], [0.478, 5.79, 9.023], [8.172, 8.394, 10.814], [2.395, 1.121, 5.61], [9.33, 10.011, 8.909], [4.231, 3.302, 9.974], [0.201, 0.15, 6.694], [9.241, 6.435, 6.942], [7.943, 5.784, 7.634], [0.008, 3.105, 9.781], [3.154, 8.936, 8.542], [0.759, 0.38, 11.11], [2.996, 2.482, 9.372], [5.884, 4.93, 5.041], [5.418, 4.455, 21.348], [5.42, 7.955, 21.341], [7.945, 0.962, 21.542], [-0.037, 7.941, 19.254], [7.942, 7.96, 21.539], [4.161, 0.955, 22.925], [5.184, 0.988, 19.228], [9.411, 4.458, 22.937], [2.691, 7.952, 21.532], [9.042, 7.99, 17.777], [3.804, 1.01, 17.622], [0.171, 0.968, 21.344], [1.246, 4.313, 17.704], [1.308, 6.131, 19.614], [4.163, 4.453, 22.931], [7.872, 2.726, 17.958], [2.567, 9.775, 17.998], [5.451, 2.707, 23.305], [9.03, 4.472, 17.713], [0.167, 4.455, 21.354], [9.411, 7.958, 22.926], [7.915, 6.183, 17.949], [-0.098, 4.449, 19.245], [3.012, 2.701, 23.36], [1.345, 9.757, 19.674], [9.305, 2.663, 19.429], [0.203, 9.71, 23.288], [7.693, 9.729, 15.922], [1.58, 9.706, 21.821], [0.169, 7.954, 21.343], [2.695, 0.958, 21.535], [3.012, 9.703, 23.346], [9.291, 6.202, 19.475], [-0.043, 0.936, 19.263], [5.19, 4.483, 19.136], [6.53, 4.415, 17.641], [8.262, 6.213, 23.359], [9.415, 0.959, 22.929], [5.422, 0.965, 21.346], [1.576, 2.705, 21.834], [3.969, 8.359, 17.312], [5.451, 9.706, 23.293], [4.042, 2.728, 19.533], [6.827, 6.208, 21.83], [2.602, 2.67, 18.141], [7.943, 4.458, 21.551], [6.562, 0.969, 17.79], [3.013, 6.208, 23.357], [5.135, 7.995, 19.181], [6.83, 9.71, 21.829], [1.331, 2.68, 19.72], [9.323, 9.713, 19.565], [7.874, 9.692, 18.094], [6.56, 2.754, 19.651], [4.16, 7.953, 22.92], [1.575, 6.202, 21.833], [8.264, 9.709, 23.357], [2.439, 6.031, 17.765], [0.202, 6.21, 23.305], [6.827, 2.709, 21.836], [3.761, 4.298, 17.55], [8.168, 2.448, 15.843], [6.543, 9.664, 19.673], [4.034, 6.296, 19.091], [6.542, 6.249, 19.589], [5.78, 6.974, 15.055], [9.093, 0.858, 17.707], [1.406, 7.998, 17.81], [8.264, 2.708, 23.364], [5.451, 6.207, 23.297], [0.203, 2.705, 23.308], [2.692, 4.454, 21.548], [3.092, 0.994, 10.018], [6.476, 8.049, 17.594], [5.464, 8.902, 15.827], [9.213, 0.706, 15.465], [3.697, 7.987, 13.672], [6.238, 2.716, 10.168], [10.025, 1.35, 13.41], [-0.026, 7.895, 15.342], [3.507, 5.949, 14.139], [10.139, 4.21, 14.805], [4.043, 6.188, 10.101], [8.255, 6.307, 15.861], [1.298, 0.982, 17.697], [3.994, 9.716, 19.466], [5.532, 2.896, 15.287], [2.189, 6.234, 15.81]]}, "run_times": ["melt and quench of 2 cells with the learned potential PET-MAD, 64 runs (160 atoms): 1,852 to 6,949 s each on 4 vCPUs (AMD EPYC, Intel Xeon).", "r²SCAN relaxation, 125 runs (160 atoms): 99 to 931 s each on 16 vCPUs (AMD EPYC, Intel Xeon).", "HSE06 single point, 3 runs (160 atoms): 389 to 431 s each on 16 vCPUs (AMD EPYC)."]}